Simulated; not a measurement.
{"material": "amorphous SiO₂/largely crystalline HfO₂ with an oxide layer of 75% Ti and 25% Sn", "family": "dipole layers between amorphous silica and largely crystalline hafnia", "design": {"dopant": "Sn", "codopant": "Ti", "share": 75}, "added_cations_1e14_per_cm2": {"Sn": 1.81, "Ti": 5.44}, "method": "Learned potentials made this structure. NEP89 quenched the two films, and PET-MAD relaxed them, and then, with every mass set to 25 u, melted the middle of the stack at 5000 K, held it at 3200 K for 4.5 ps, cooled it to 1400 K in 9 ps and then to 100 K, and relaxed it. r²SCAN at 500 eV (PAW, Γ point, dipole correction) then relaxed it for up to 12 steps, towards 0.12 eV/Å. Atoms tagged 0 stayed where the potentials put them, and those tagged 2 moved as one body. The undoped stacks' and crystalline oxides' values were calculated beforehand in the DFT code, with the same PAW files. A threshold shift is the vacuum step of a blank, which is the same stack with a layer of HfO₂, less this stack's.", "check_against_measurements": "This method missed its check: for six elements, differences between mean shifts were 0.32 V off, where 0.25 was allowed and predicting no change gives 0.44. That supports a large change's direction, and not its size. The other quantities are unchecked. No measured shift was compared for Sn. Measured with Ti alone, in other stacks: about +0.25 V for 1 nm of its oxide (Maeng et al., Applied Physics Letters 96, 082905, 2010).", "limits": "There is no silicon channel, gate metal or fixed charge, and the layer was put at the interface by hand. The potentials have no explicit long-range electrostatics. PET-MAD's energies favour large dipoles more than r²SCAN's do, so it probably exaggerates differences between layers. The slab's free faces can set its gap. The melt's height is fixed by an assumed volume for each oxide, which the added thickness mostly repeats.", "note": "This is one small glass. Its step scatters from glass to glass by 0.6 to 1.2 V, depending on the layer, so only the mean of many is a prediction. A state's shares are as the DFT code divides it among the atoms, and another division would give other shares.", "zero_of_the_shifts": "The blank only adds HfO₂ to HfO₂, which should shift nothing, yet its vacuum step lies 0.26 ± 0.05 V from that of the stack with no layer, for an unknown cause. So the zero of these shifts is unsure by about that much, and those from the blank were mostly more negative than the measured ones. This layer's mean shift is negative from the blank and positive from the stack with no layer, so the calculation doesn't show which way it moves a threshold.", "threshold_shift_of_all_cells_V": {"mean": -0.15, "standard_error": 0.065, "cells": 123, "mean_from_the_stack_with_no_layer": 0.126}, "left_out_of_the_mean_because": "the gap was under 0.2 eV", "r2SCAN": {"vacuum_step_hafnia_less_silica_eV": -0.779, "slab_gap_eV": 0.007, "highest_filled_state_shares": {"O": 0.6, "Si": 0.03, "Hf": 0.0, "Ti": 0.0, "Sn": 0.36}, "lowest_empty_state_shares": {"O": 0.93, "Si": 0.01, "Hf": 0.02, "Ti": 0.02, "Sn": 0.02}, "threshold_shift_V": -0.682, "largest_force_left_eV_per_angstrom": 0.103, "dopants": {"Sn": {"effective_coordination_number": 3.33, "oxygen_bond_angstrom": 2.001, "share_of_its_oxygens_on_Si": 0.29, "share_of_its_oxygens_on_Hf": 0.71}, "Ti": {"effective_coordination_number": 4.34, "oxygen_bond_angstrom": 1.863, "share_of_its_oxygens_on_Si": 0.38, "share_of_its_oxygens_on_Hf": 0.5}}, "Si_O_Si_bridges": 42, "oxygens_on_one_Si": 12, "O_O_bonds": 0}, "structure_from_the_learned_potentials": {"cell_angstrom": [10.5, 10.5, 29.0], "elements": "O Si O O O O O O O O O O O Si Si Si O O Si Si O O O O Si Si O Si Si O Si O Si O O O O Si O Si Si O O O Si O O O O O Si O O O O O O O Si O Si O Si O O Si Si Si Si O O O Hf O O Hf Hf O O O O O O O O O O O O Hf O O O Hf O Hf O O O O O O Hf O Hf O O Hf Hf Hf O O Hf O O O Hf Hf O O O O Hf O Hf Hf O Hf O Hf O Hf O O Hf Hf O O O Hf O O O Hf O O Ti O O Ti Ti O O O Ti O O O O O Sn Sn O O Ti Ti O O", "tags": "011001110001000011001101111100011001001110000010100101100001111000110011111211222221112122211112112122211122112122221122112121221122211222111212111111111111111111111111", "positions_angstrom": [[9.02, 7.674, 6.06], [7.482, 9.384, 14.497], [2.723, 7.525, 10.948], [6.569, 7.898, 8.67], [5.704, 0.952, 7.712], [0.667, 8.798, 12.038], [7.127, 6.21, 12.642], [2.295, 1.82, 9.723], [7.184, 9.766, 6.123], [5.627, 4.313, 5.494], [6.888, 3.154, 7.379], [0.981, 3.343, 11.588], [9.786, 10.264, 6.02], [10.114, 6.482, 6.398], [3.222, 9.884, 6.341], [6.782, 3.162, 5.751], [10.043, 10.399, 10.376], [2.539, 4.472, 14.332], [4.653, 4.762, 6.76], [9.652, 3.538, 6.035], [5.689, 6.07, 10.393], [0.386, 7.873, 9.707], [3.261, 10.345, 7.893], [5.753, 2.689, 9.742], [5.82, 5.54, 11.948], [1.706, 6.96, 9.837], [2.246, 9.85, 10.164], [10.156, 8.862, 10.75], [9.175, 4.836, 8.657], [6.327, 1.685, 5.26], [5.993, 0.391, 6.188], [6.949, 10.104, 10.236], [2.265, 8.97, 11.551], [0.166, 2.249, 5.894], [3.303, 5.57, 6.336], [10.103, 5.761, 12.204], [5.41, 5.811, 7.726], [2.508, 6.942, 6.753], [3.219, 9.444, 12.711], [5.239, 2.732, 11.294], [7.692, 8.873, 9.436], [2.224, 7.022, 8.345], [3.272, 8.268, 6.26], [9.987, 6.098, 7.99], [8.67, 9.215, 6.551], [1.891, 0.118, 5.719], [8.612, 8.226, 10.645], [4.352, 3.371, 7.597], [8.114, 1.43, 11.734], [10.084, 5.055, 5.588], [0.534, 0.724, 6.423], [9.645, 4.29, 10.083], [1.067, 7.062, 6.041], [6.95, 9.89, 13.026], [6.077, 3.926, 11.966], [8.748, 9.251, 8.172], [8.274, 3.358, 5.179], [9.363, 3.619, 7.618], [5.638, 2.512, 8.185], [3.683, 3.124, 11.42], [6.905, 0.377, 11.756], [4.408, 5.814, 12.691], [0.298, 4.748, 11.162], [4.597, 10.316, 5.62], [0.81, 0.624, 8.052], [6.348, 6.304, 8.926], [2.253, 2.349, 11.294], [3.623, 5.677, 14.113], [2.168, 0.381, 8.942], [7.698, 5.417, 8.921], [6.305, 8.573, 15.325], [1.429, 5.438, 10.242], [0.245, 2.289, 18.37], [0.229, 6.062, 19.927], [7.284, 8.964, 20.245], [2.008, 0.773, 23.388], [2.023, 10.279, 19.636], [4.936, 5.758, 17.9], [3.757, 7.172, 23.82], [3.757, 9.979, 23.761], [7.256, 9.98, 23.768], [7.259, 1.922, 23.819], [3.757, 4.729, 23.766], [7.258, 0.772, 19.203], [3.939, 0.782, 19.703], [9.295, 5.938, 17.866], [8.997, 4.776, 21.812], [2.061, 6.297, 18.152], [9.006, 7.497, 22.005], [9.006, 0.775, 23.391], [5.506, 10.024, 21.807], [4.287, 0.074, 14.94], [3.774, 6.074, 20.066], [5.647, 10.055, 19.565], [0.162, 8.815, 20.103], [2.007, 6.024, 23.393], [2.751, 7.01, 14.38], [0.221, 0.833, 19.869], [8.996, 10.024, 21.806], [8.883, 8.543, 18.153], [7.255, 4.731, 23.774], [5.506, 4.775, 21.811], [5.508, 0.774, 23.392], [7.211, 6.093, 19.547], [5.531, 4.793, 19.706], [3.846, 8.802, 20.101], [3.757, 1.92, 23.818], [0.258, 3.36, 22.293], [8.882, 4.481, 16.414], [2.002, 4.974, 19.692], [2.005, 4.771, 21.81], [8.914, 3.381, 18.254], [3.759, 8.609, 22.29], [2.008, 2.245, 22.001], [5.507, 7.496, 22.007], [2.005, 10.02, 21.805], [3.708, 7.452, 18.533], [8.959, 4.817, 19.695], [0.255, 9.979, 23.758], [0.258, 7.172, 23.818], [1.96, 8.777, 18.35], [2.011, 1.121, 18.073], [0.258, 8.608, 22.288], [9.311, 0.844, 17.76], [7.257, 3.365, 22.295], [8.999, 10.118, 19.564], [7.259, 7.173, 23.821], [3.758, 3.36, 22.292], [0.242, 3.539, 20.108], [7.439, 1.394, 17.156], [0.259, 1.92, 23.817], [9.006, 6.026, 23.396], [5.51, 2.247, 22.006], [7.259, 3.727, 20.299], [0.294, 7.466, 18.401], [5.508, 6.025, 23.396], [9.007, 2.248, 22.004], [0.256, 4.73, 23.764], [9.028, 5.406, 14.654], [3.726, 2.356, 18.372], [3.735, 3.53, 20.113], [2.007, 7.494, 22.003], [0.206, 3.436, 16.356], [7.257, 8.614, 22.292], [3.663, 8.369, 16.555], [7.25, 3.201, 16.178], [2.701, 0.301, 13.944], [7.118, 5.728, 16.646], [2.142, 1.224, 12.406], [2.104, 3.371, 15.727], [1.993, 8.146, 15.581], [8.614, 8.255, 14.119], [5.462, 0.482, 17.454], [7.658, 0.161, 15.546], [5.029, 9.578, 16.18], [2.014, 3.574, 18.195], [3.902, 3.269, 16.473], [2.118, 1.823, 15.017], [4.827, 5.372, 15.179], [1.557, 9.701, 14.816], [7.377, 7.238, 17.926], [9.062, 1.578, 9.947], [5.509, 1.235, 11.847], [5.611, 3.312, 18.28], [5.516, 4.508, 16.604], [8.78, 6.532, 13.351], [5.714, 8.437, 18.147], [0.546, 7.526, 16.35]]}, "structure_after_r2SCAN": {"cell_angstrom": [10.5, 10.5, 29.0], "elements": "O Si O O O O O O O O O O O Si Si Si O O Si Si O O O O Si Si O Si Si O Si O Si O O O O Si O Si Si O O O Si O O O O O Si O O O O O O O Si O Si O Si O O Si Si Si Si O O O Hf O O Hf Hf O O O O O O O O O O O O Hf O O O Hf O Hf O O O O O O Hf O Hf O O Hf Hf Hf O O Hf O O O Hf Hf O O O O Hf O Hf Hf O Hf O Hf O Hf O O Hf Hf O O O Hf O O O Hf O O Ti O O Ti Ti O O O Ti O O O O O Sn Sn O O Ti Ti O O", "tags": "011001110001000011001101111100011001001110000010100101100001111000110011111211222221112122211112112122211122112122221122112121221122211222111212111111111111111111111111", "positions_angstrom": [[9.02, 7.674, 6.06], [7.665, 9.255, 14.299], [2.653, 7.418, 10.951], [6.569, 7.898, 8.67], [5.704, 0.952, 7.712], [0.674, 8.805, 12.013], [7.204, 6.19, 12.54], [2.296, 1.785, 9.762], [7.184, 9.766, 6.123], [5.627, 4.313, 5.494], [6.888, 3.154, 7.379], [1.003, 3.26, 11.593], [9.786, 10.264, 6.02], [10.114, 6.482, 6.398], [3.222, 9.884, 6.341], [6.782, 3.162, 5.751], [10.071, 10.404, 10.412], [2.73, 4.271, 14.233], [4.653, 4.762, 6.76], [9.652, 3.538, 6.035], [5.683, 6.049, 10.368], [0.343, 7.798, 9.723], [3.261, 10.345, 7.893], [5.744, 2.663, 9.745], [5.88, 5.516, 11.898], [1.666, 6.876, 9.808], [2.229, 9.782, 10.11], [10.147, 8.832, 10.74], [9.175, 4.836, 8.657], [6.327, 1.685, 5.26], [5.993, 0.391, 6.188], [7.0, 10.167, 10.148], [2.265, 8.902, 11.49], [0.166, 2.249, 5.894], [3.303, 5.57, 6.336], [10.186, 5.735, 12.069], [5.41, 5.811, 7.726], [2.508, 6.942, 6.753], [3.303, 9.338, 12.599], [5.274, 2.707, 11.304], [7.687, 8.875, 9.408], [2.224, 7.022, 8.345], [3.272, 8.268, 6.26], [9.987, 6.098, 7.99], [8.67, 9.215, 6.551], [1.891, 0.118, 5.719], [8.595, 8.252, 10.632], [4.352, 3.371, 7.597], [8.127, 1.62, 11.496], [10.084, 5.055, 5.588], [0.534, 0.724, 6.423], [9.642, 4.145, 10.053], [1.067, 7.062, 6.041], [7.311, 9.962, 12.861], [6.127, 3.903, 11.951], [8.748, 9.251, 8.172], [8.274, 3.358, 5.179], [9.363, 3.619, 7.618], [5.638, 2.512, 8.185], [3.712, 3.05, 11.478], [7.012, 0.442, 11.64], [4.465, 5.798, 12.614], [0.34, 4.646, 11.096], [4.597, 10.316, 5.62], [0.81, 0.624, 8.052], [6.348, 6.304, 8.926], [2.293, 2.268, 11.349], [3.793, 5.499, 14.058], [2.168, 0.381, 8.942], [7.698, 5.417, 8.921], [6.399, 8.352, 14.82], [1.414, 5.316, 10.1], [0.527, 1.648, 18.032], [0.558, 5.42, 19.627], [7.572, 8.271, 19.849], [2.309, 0.106, 23.04], [2.296, 9.65, 19.31], [5.257, 5.185, 17.671], [4.058, 6.505, 23.472], [4.058, 9.312, 23.413], [7.556, 9.314, 23.42], [7.56, 1.256, 23.471], [4.058, 4.063, 23.418], [7.517, 0.201, 19.039], [4.165, 0.186, 19.461], [9.568, 5.377, 17.654], [9.298, 4.11, 21.464], [2.369, 5.726, 17.812], [9.307, 6.831, 21.657], [9.307, 0.109, 23.043], [5.807, 9.358, 21.459], [4.416, -0.099, 14.827], [4.073, 5.461, 19.716], [5.89, 9.506, 19.299], [0.524, 8.211, 19.769], [2.308, 5.357, 23.045], [2.911, 6.793, 14.436], [0.524, 0.233, 19.546], [9.297, 9.358, 21.459], [9.224, 8.008, 17.869], [7.556, 4.065, 23.426], [5.807, 4.109, 21.464], [5.809, 0.108, 23.044], [7.516, 5.452, 19.363], [5.862, 4.124, 19.394], [4.06, 8.18, 19.726], [4.058, 1.253, 23.47], [0.559, 2.694, 21.945], [9.082, 4.103, 16.098], [2.312, 4.356, 19.34], [2.306, 4.105, 21.462], [9.058, 2.777, 17.848], [4.06, 7.943, 21.942], [2.309, 1.579, 21.653], [5.808, 6.83, 21.659], [2.306, 9.354, 21.457], [4.033, 6.874, 18.165], [9.257, 4.166, 19.381], [0.556, 9.313, 23.41], [0.559, 6.505, 23.47], [2.172, 8.242, 17.835], [2.301, 0.532, 17.773], [0.559, 7.942, 21.941], [9.52, 0.334, 17.527], [7.558, 2.699, 21.948], [9.287, 9.559, 19.258], [7.56, 6.507, 23.473], [4.059, 2.694, 21.944], [0.518, 2.896, 19.704], [7.638, 1.162, 17.124], [0.56, 1.254, 23.47], [9.307, 5.359, 23.048], [5.81, 1.581, 21.659], [7.571, 3.049, 19.945], [0.562, 6.864, 18.131], [5.809, 5.358, 23.048], [9.308, 1.582, 21.656], [0.557, 4.063, 23.416], [9.126, 5.223, 14.466], [4.059, 1.694, 18.008], [4.05, 2.9, 19.712], [2.308, 6.828, 21.655], [0.408, 3.177, 16.066], [7.558, 7.948, 21.945], [4.029, 8.007, 16.335], [7.422, 2.879, 15.791], [2.807, 0.078, 13.931], [7.356, 5.362, 16.522], [2.157, 1.106, 12.422], [2.3, 3.18, 15.658], [2.141, 7.93, 15.668], [8.835, 8.158, 13.963], [5.617, 0.097, 17.317], [7.733, -0.109, 15.489], [5.275, 9.272, 15.906], [2.305, 2.998, 17.774], [4.235, 2.883, 16.198], [2.282, 1.599, 14.996], [5.087, 5.072, 14.967], [1.701, 9.458, 14.829], [7.649, 6.794, 17.915], [9.202, 1.567, 9.838], [5.598, 1.223, 11.874], [6.023, 2.654, 17.932], [5.816, 4.0, 16.229], [8.865, 6.435, 13.239], [5.995, 7.948, 17.848], [0.675, 7.037, 16.086]]}, "run_times": ["melt and quench of 2 cells with the learned potential PET-MAD, 64 runs (168 atoms): 2,200 to 5,316 s each on 4 vCPUs (AMD EPYC, Intel Xeon).", "r²SCAN relaxation, 128 runs (168 atoms): 105 to 1,274 s each on 16 vCPUs (AMD EPYC, Intel Xeon).", "HSE06 single point, 4 runs (168 atoms): 670 to 1,073 s each on 16 vCPUs (AMD EPYC, Intel Xeon)."]}